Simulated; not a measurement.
{"formula": "Cs3BP2", "space_group": "C2/c", "property": "spin–orbit splittings at the band edges", "method": {"name": "r²SCAN with spin–orbit coupling", "program": "dft", "known_error": "In our tests on 11 semiconductors with no atom heavier than tellurium, r²SCAN's split-off energies were typically 5% under the measured ones (in Carrier and Wei, arXiv:cond-mat/0403409), while its gaps are usually too narrow, and its spin splittings have had only one test against measurement (Sakano et al., arXiv:1205.3005)."}, "notes": ["The bands, and so the gap, were made self-consistent with spin–orbit coupling, with no atom moved.", "The crystal has an inversion, which with time reversal keeps every level twofold, so no band's spins are split.", "Coordinates of k are in the reciprocal axes of the conventional cell.", "The remaining notes are on the crystal's structure and ground state.", "The gap in r²SCAN+rVV10 is typically 20 to 30% too narrow, by our tests."], "values": {"r²SCAN_gap_without_the_coupling_eV": 2.12, "r²SCAN_gap_with_the_coupling_eV": 2.12, "valence_top_at": "near k = (0.51, 0, −0.56)", "conduction_bottom_at": "near k = (0.65, 0.02, −0.37)", "valence_spin_splitting_meV": 0, "valence_spin_splitting_coefficient_α_eV_Å": 0, "conduction_spin_splitting_meV": 0, "conduction_spin_splitting_coefficient_α_eV_Å": 0}, "structure": {"cell": {"a": 9.76, "b": 9.581, "c": 9.824, "beta": 109.77}, "sites": [["Cs", "4e", 0, 0.1593, 0.25], ["Cs", "8f", 0.2032, 0.4495, 0.9823], ["B", "4e", 0, 0.788, 0.25], ["P", "8f", 0.1188, 0.2142, 0.6481]], "relaxed_in": "r²SCAN+rVV10", "starting_structure": "a measured one from the Crystallography Open Database"}, "ground_state": {"method": "r²SCAN+rVV10", "program": "dft", "energy_above_hull_meV_per_atom": 0, "magnetic_order": "none"}, "notes_on_the_results": {"notes": ["Without the coupling, neither edge is a threefold level that lies clear of the other bands, so no split-off energy is given."]}, "run_times": {"this_property": ["r²SCAN single point, 2 runs (12 atoms): 7 s (24 k-points) and 17 s (96 k-points) on 4 vCPUs (AMD EPYC).", "r²SCAN single point with band energies, 2 runs (12 atoms, 24 k-points): 7 s (bands at 79 k-points) and 7 s (bands at 45 k-points) on 16 vCPUs (AMD EPYC).", "r²SCAN single point with band energies (12 atoms, 24 k-points, bands at 35 k-points): 17 s on 4 vCPUs (AMD EPYC).", "r²SCAN+SOC single point with band energies (12 atoms, 24 k-points, with a search for the band edges over many further k-points): 13 s on 16 vCPUs (AMD EPYC).", "Together these used 9.9 vCPU-minutes."]}}